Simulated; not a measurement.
{"formula": "CuSnP", "space_group": "P-6m2", "property": "Bader charges", "method": {"name": "r²SCAN, with Bader's analysis of the density", "program": "our DFT code", "known_error": "In our tests on over 100 crystals, our DFT code's and VASP's mean charges of an element differed by 0.01 e in the median, and by about 0.3 e at most, in perchlorates, where our DFT code's match a calculation with all the electrons."}, "notes": ["A Bader charge is not an oxidation state: in a salt it's usually smaller, and in an alloy it also counts how the atoms share the space.", "Our own script averages the atoms' charges, and gives any maximum of the density on a bond between two like atoms of a non-metal or metalloid to those atoms.", "Electrons between the atoms, as in an electride, count as an atom's unless the density has a maximum there.", "The values leave out spin–orbit coupling.", "The remaining notes are on the crystal's structure and ground state.", "r²SCAN puts grey tin, the reference for Sn, about 0.1 eV per atom too far below white tin, the metal (against the real difference in Mehl et al., arXiv:2010.07168). So a metal's formation energy can be about 0.1 eV too high for each Sn atom, as our fit to measured intermetallics also finds, with a wide scatter. That changes its energy above the hull only where elemental Sn is a competing phase."], "structure": {"cell": {"a": 3.939, "c": 4.226}, "sites": [["Cu", "1a", 0, 0, 0], ["Sn", "1d", "1/3", "2/3", 0.5], ["P", "1e", "2/3", "1/3", 0]], "relaxed_in": "r²SCAN", "starting_structure": "a calculated one from the Alexandria database"}, "values": {"mean_charges_e": {"Cu": 0.12, "Sn": 0.7, "P": -0.82}, "mean_basin_volumes_Å3": {"Cu": 13.7, "Sn": 22.6, "P": 20.5}}, "ground_state": {"method": "r²SCAN", "program": "our DFT code", "energy_above_hull_meV_per_atom": 181, "magnetic_order": "none"}, "run_times": {"this_property": ["Our DFT code, r²SCAN single point with Bader charges (3 atoms, 4,624 k-points): 16 s on 4 vCPUs (AMD EPYC)."]}}